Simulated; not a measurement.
{"formula": "Cs2K2CdAs2", "space_group": "R-3m", "property": "effective masses", "method": {"name": "r²SCAN+rVV10 without spin–orbit coupling or phonons, as the bare bands' conductivity masses, averaged over each edge's carriers at 300 K", "program": "The DFT code and BoltzTraP2 26.3.1", "known_error": "In our tests against HSE06 with spin–orbit coupling, r²SCAN's mean masses were 8% off for the electrons of 12 semiconductors and 13% off for the holes of nine, which were mostly too light."}, "notes": ["A carrier's mass is the harmonic mean over directions.", "The distance to the next band is the least at one k-point, among the states within 0.1 eV of the edge.", "Coordinates of k are in the reciprocal axes of the conventional cell."], "caution": "The crystal's structure or ground state is in some doubt; see the notes after the results.", "values": {"electron_mass_mₑ": 0.3, "electron_masses_by_direction_mₑ": {"in the ab plane": 0.29, "along c": 0.33}, "electron_density_of_states_mass_mₑ": 0.3, "effective_density_of_conduction_states_at_300_K_per_cm3": 4e+18, "conduction_bottom_at": "Γ", "distance_to_the_next_conduction_band_eV": 1.6, "hole_mass_mₑ": 1.6, "hole_masses_by_direction_mₑ": {"in the ab plane": 2.0, "along c": 1.1}, "hole_density_of_states_mass_mₑ": 3.5, "effective_density_of_valence_states_at_300_K_per_cm3": 1.6e+20, "valence_top_at": "zone-boundary point k = (0.5, 0, 0.5)", "distance_to_the_next_valence_band_eV": 0.31}, "structure": {"cell": {"a": 5.871, "c": 29.891}, "sites": [["Cs", "6c", 0, 0, 0.2054], ["K", "6c", 0, 0, 0.3847], ["Cd", "3a", 0, 0, 0], ["As", "6c", 0, 0, 0.0827]], "relaxed_in": "r²SCAN+rVV10", "starting_structure": "a calculated one, made by putting other elements into a structure from the Materials Project or the Crystallography Open Database and relaxing it with the learned potential PET-OMat"}, "ground_state": {"method": "r²SCAN+rVV10", "program": "dft", "energy_above_hull_meV_per_atom": 9, "magnetic_order": "none"}, "notes_on_the_results": {"notes": ["The remaining notes are on the crystal's structure and ground state.", "At its size, the gap in r²SCAN+rVV10 is typically 20 to 40% too narrow, by our tests, and can be under half the real one."]}, "run_times": {"this_property": ["r²SCAN+rVV10 single point with band energies, 2 runs (7 atoms, 108 k-points): 21 s (bands at 28 k-points) and 25 s (bands at 22 k-points) on 4 vCPUs (Intel Xeon).", "r²SCAN+rVV10 single point with band energies, 4 runs (7 atoms, 108 k-points): from 7 s (bands at 173 k-points) to 12 s (bands at 320 k-points) on 16 vCPUs, summing to 38 s.", "BoltzTraP2, band interpolation and Boltzmann transport (7 atoms, 3 bands, 321 irreducible k-points): 14 s on 4 vCPUs (AMD EPYC).", "Together these used 14 vCPU-minutes."]}}